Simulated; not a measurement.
{"formula": "DyMnCu4P3", "space_group": "Pnma", "property": "altermagnetism and spin splitting", "method": {"name": "r²SCAN", "program": "our DFT code", "known_error": "Its classing of a given order agreed with a second analysis for all 137 antiferromagnets in our tests, so it is as sure as the calculated order and structure."}, "notes": ["The class leaves out the moments of the 4f electrons that are held in the core, and so holds only while those have no order of their own.", "The remaining notes are on the crystal's structure and ground state.", "Dy is calculated as trivalent, with its 4f electrons held in the core, so their moment and levels are left out. Its PAW file is pslibrary's, regenerated with an added f projector that was set by agreement with VASP.", "r²SCAN can give a metal moments that are too large, or that the real one lacks, and can choose the wrong order."], "caution": "The crystal's structure or ground state is in some doubt; see the notes after the results.", "structure": {"cell": {"a": 12.558, "b": 3.77, "c": 10.82}, "sites": [["Dy", "4c", 0.2083, 0.25, 0.0793], ["Mn", "4c", 0.4814, 0.25, 0.2076], ["Cu", "4c", 0.1785, 0.25, 0.7837], ["Cu", "4c", 0.1958, 0.25, 0.3702], ["Cu", "4c", 0.4351, 0.25, 0.96], ["Cu", "4c", 0.4942, 0.25, 0.5881], ["P", "4c", 0.1217, 0.25, 0.5783], ["P", "4c", 0.3708, 0.25, 0.7559], ["P", "4c", 0.3852, 0.25, 0.4047]], "relaxed_in": "r²SCAN", "starting_structure": "a calculated one from the Materials Project"}, "values": {"is_altermagnet_without_4f_moments": false, "largest_spin_moment_within_a_sphere_without_4f_moments_μB": 3.89, "best_other_order_less_best_altermagnet_meV_per_magnetic_atom": -72}, "ground_state": {"method": "r²SCAN", "program": "our DFT code", "energy_above_hull_meV_per_atom": 0, "magnetic_order_without_4f_moments": "antiferromagnetic"}, "notes_on_the_results": {"notes": ["In the calculated order, spins are parallel out to 3.77 Å, and opposed in all of the Mn–Mn pairs at 4.89 Å and in none at 6.35 Å. The real crystal's pattern can be another.", "It isn't an altermagnet, since an inversion takes one spin's atoms to the other's, which makes the two spins' bands the same at every k-point. Of the orders that were searched, the best altermagnet lies 72 meV per Mn higher. That compares the best order of each sort on the structure and k-points of the search's rougher runs, and so leaves out what each gains by relaxing.", "The remaining notes are on the crystal's structure and ground state.", "The ground state's bands, in r²SCAN, touch or overlap only slightly, and that functional can close a real gap."]}}